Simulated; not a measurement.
{"formula": "Y2FeIr4P3", "space_group": "P-4m2", "property": "altermagnetism and spin splitting", "method": {"name": "r²SCAN", "program": "dft", "known_error": "Its classing of a given order agreed with a second analysis for all 137 antiferromagnets in our tests, so it is as sure as the calculated order and structure."}, "notes": ["The values leave out spin–orbit coupling.", "The remaining notes are on the crystal's structure and ground state.", "r²SCAN puts the magnetic metals Cr, Fe and Co too low in energy beside many of their compounds, so one that has been made can seem unstable, most of all where that element is among its competing phases.", "r²SCAN can give a metal moments that are too large, or that the real one lacks, and can choose the wrong order."], "caution": "The crystal's structure or ground state is in some doubt; see the notes after the results.", "values": {"is_altermagnet": false, "largest_spin_moment_within_a_sphere_μB": 2.74}, "structure": {"cell": {"a": 4.032, "c": 9.87}, "sites": [["Y", "2g", 0, 0.5, 0.2478], ["Fe", "1a", 0, 0, 0], ["Ir", "1c", 0.5, 0.5, 0.5], ["Ir", "1d", 0, 0, 0.5], ["Ir", "2g", 0, 0.5, 0.8674], ["P", "1b", 0.5, 0.5, 0], ["P", "2g", 0, 0.5, 0.638]], "relaxed_in": "r²SCAN", "starting_structure": "a calculated one from the Alexandria database"}, "ground_state": {"method": "r²SCAN", "program": "dft", "energy_above_hull_meV_per_atom": 35, "magnetic_order": "antiferromagnetic", "kind_of_order_is_decided_in_this_method": false}, "notes_on_the_results": {"notes": ["In the calculated order, spins are parallel out to 9.02 Å, and opposed in all of the Fe–Fe pairs at 9.87 Å and in all at 10.66 Å. The real crystal's pattern can be another.", "It isn't an altermagnet, since a translation takes one spin's atoms to the other's, which makes the two spins' bands the same at every k-point. None of the orders that were searched is one.", "The remaining notes are on the crystal's structure and ground state.", "The magnetic order is undecided, since the lowest states are too close to rank with confidence."]}}